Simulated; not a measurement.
{"material": "amorphous Si₆₂H₃₈ at 1.868 g/cm³", "family": "covalent amorphous films", "design": {"base": "Si", "second": "H", "second_percent": 38, "third": null, "third_percent": 0, "fourth": null, "fourth_percent": 0, "packing": 88}, "nominal_atomic_percent": {"H": 38.0, "Si": 62.0}, "method": "One cell of this glass, which learned potentials quenched from the melt and DFT then relaxed. One cell's values scatter about the glass's. Springs hindered gas molecules from forming while it was hot, and where there is Si they also hinder any O from bonding to C or H. The density is an input. So fast a quench leaves far more dangling bonds than a real film has, and the composition may really crystallise or unmix. VASP then calculated the cells in r²SCAN+rVV10 at one k-point, without spin. A cell counts as relaxed if no force is over 0.15 eV/Å. A learned potential proposes how the ions follow a strain or a field, and directions in which it slides are pinned. That can leave one cell's modulus a fifth too high. The moduli are Voigt's averages, an upper bound. Neighbours are counted within 0.4 Å of the sum of their covalent radii but not across four-membered rings, and their means are over the atoms other than hydrogen. The mean bond length averages each kind of bond's median, and leaves out bonds to hydrogen. The formation energy is from the elements' crystals and molecules, whose runs had their own cutoff and k-meshes, with no correction. The electrons' responses are plain r²SCAN's. The spectrum is of independent electrons on a finer mesh, with the empty bands raised by HSE06's shift. The index is at 633 nm, from ε∞ in a finite field, with that spectrum's dispersion. A defect's absorption can pull a cell's index below √ε∞.", "check_against_measurements": {"summary": "Against measurements on deposited films, at their measured densities, this method's mean error, and its root-mean-square error in a change, were: Young's modulus 15% high and 31% (9 cases, and 4 with no value); index 31% high and 76% (10 cases, and 7 with no value); dielectric constant κ 4% low and 23% (13 cases, and 1 with no value). Over amorphous materials of all sorts, they were 1% high and 2% for 50 bond lengths, and 1% high and 13% for 53 coordination numbers. The index did no better than predicting no change. No formation energy or thermal conductivity was compared.", "properties": {"Young's modulus": {"bar": "missed, with an error in a change of 31%, against a bar of 22% and 143% for predicting no change", "least_change_taken_as_resolved": "37%"}, "dielectric constant κ": {"bar": "missed, with an error in a change of 23%, against a bar of 15% and 40% for predicting no change", "least_change_taken_as_resolved": "27%"}, "mean bond length": {"bar": "missed, with an error in a change of 2.7% among films, against a bar of 2% and 22% for predicting no change", "least_change_taken_as_resolved": "4%"}, "mean coordination number": {"bar": "missed, with an error in a change of 13% (15% among films), against a bar of 10% and 69% for predicting no change", "least_change_taken_as_resolved": "17%"}}, "failed": {"refractive index": "an error in a change of 76%, against a bar of 3.5% and 18% for predicting no change"}}, "atoms_in_the_cell": {"H": 52, "Si": 85}, "density_g_per_cm3": 1.868, "youngs_modulus_gpa": 59.538, "mean_coordination": 3.976, "mean_bond_length_angstrom": 2.354, "formation_energy_ev_per_atom": 0.187, "pressure_gpa": 0.211, "bulk_modulus_gpa": 37.34, "shear_modulus_gpa": 24.119, "failures": [], "structure_from_the_learned_potential": {"cubic_cell_side_angstrom": 12.944, "positions_angstrom": {"H": [[0.493, 7.016, 7.689], [7.644, 6.391, 10.499], [5.053, 8.909, 0.898], [4.994, 11.273, 12.5], [10.311, 3.502, 12.43], [9.004, 6.169, 2.735], [9.389, 8.232, 3.803], [11.833, 4.779, 5.648], [7.803, 12.006, 7.058], [11.897, 4.886, 1.709], [0.3, 2.821, 2.211], [11.681, 5.564, 8.382], [2.864, 3.573, 8.99], [9.766, 12.001, 5.103], [2.243, 5.779, 1.206], [12.078, 1.22, 7.7], [1.937, 9.273, 1.784], [4.424, 4.908, 7.929], [11.769, 10.01, 8.104], [9.533, 10.077, 5.731], [8.991, 2.564, 9.865], [7.532, 0.911, 10.346], [0.558, 7.621, 11.921], [1.376, 4.421, 8.032], [4.925, 7.597, 12.125], [11.009, 7.199, 6.446], [10.503, 10.518, 1.66], [0.82, 5.841, 10.356], [2.441, 11.617, 2.026], [4.999, 3.622, 12.546], [9.043, 0.668, 8.155], [11.737, 9.694, 4.494], [8.842, 1.567, 12.319], [0.487, 12.807, 3.216], [0.22, 11.065, 1.112], [11.605, 12.301, 1.764], [10.957, 12.402, 7.444], [1.419, 9.714, 12.485], [12.31, 4.315, 11.74], [9.436, 2.674, 6.27], [12.408, 3.621, 9.472], [0.071, 8.094, 2.535], [11.253, 7.067, 1.235], [12.51, 3.944, 3.72], [12.518, 10.176, 10.05], [0.008, 7.581, 4.857], [9.611, 6.882, 8.364], [6.582, 4.512, 10.043], [5.624, 11.086, 1.709], [11.824, 7.022, 10.242], [1.763, 3.929, 2.809], [6.546, 11.003, 3.583]], "Si": [[4.679, 0.964, 1.198], [0.15, 10.168, 7.448], [2.81, 4.342, 3.777], [1.25, 3.2, 7.193], [2.233, 12.308, 5.748], [9.634, 0.318, 12.487], [2.746, 10.253, 2.54], [0.481, 1.256, 8.345], [11.918, 5.187, 3.166], [2.764, 6.675, 4.011], [5.203, 6.639, 3.361], [6.817, 12.342, 4.169], [6.417, 2.736, 6.49], [5.962, 9.153, 10.589], [6.319, 0.058, 10.49], [9.15, 10.874, 2.192], [5.001, 6.128, 12.474], [4.506, 1.008, 9.403], [7.652, 3.995, 1.103], [10.134, 1.524, 3.229], [6.547, 6.106, 1.298], [9.974, 12.523, 8.547], [11.656, 10.673, 11.165], [2.928, 12.196, 9.812], [6.47, 2.829, 4.128], [12.835, 10.469, 5.144], [12.078, 3.473, 6.328], [2.963, 8.129, 5.898], [9.569, 5.234, 3.744], [3.799, 0.988, 5.355], [9.222, 3.82, 9.097], [3.798, 3.24, 10.085], [5.254, 0.85, 7.163], [8.182, 7.76, 0.812], [1.616, 12.768, 11.679], [1.432, 8.175, 7.7], [12.925, 1.188, 10.628], [9.598, 7.218, 6.918], [5.536, 3.088, 0.882], [6.722, 10.931, 9.314], [11.422, 4.106, 8.483], [1.567, 6.779, 11.233], [1.472, 12.105, 7.951], [8.925, 10.468, 8.79], [8.381, 8.82, 2.872], [7.802, 9.433, 12.14], [8.043, 11.588, 0.239], [10.508, 7.234, 10.889], [8.741, 9.344, 6.75], [0.178, 12.775, 4.681], [10.98, 12.839, 10.623], [8.467, 3.604, 6.932], [8.902, 5.597, 10.541], [4.995, 10.499, 7.774], [5.242, 0.919, 3.491], [3.87, 10.05, 9.977], [0.526, 10.891, 12.621], [2.221, 10.139, 4.791], [5.266, 5.143, 10.319], [5.892, 12.442, 12.736], [9.707, 9.388, 10.736], [0.421, 7.05, 3.53], [2.783, 5.503, 12.783], [4.977, 4.18, 2.91], [6.458, 11.941, 6.425], [2.482, 3.301, 12.024], [6.009, 6.073, 5.544], [4.804, 4.358, 6.598], [2.465, 1.306, 0.354], [6.499, 9.458, 6.043], [11.692, 1.671, 4.934], [2.762, 8.035, 9.637], [8.392, 5.628, 5.747], [3.004, 3.146, 5.704], [11.204, 0.703, 1.301], [5.112, 7.797, 6.931], [5.016, 7.297, 9.269], [0.236, 1.952, 1.017], [10.217, 6.732, 0.219], [8.553, 3.233, 3.091], [4.965, 9.817, 2.074], [9.115, 12.484, 3.858], [6.222, 8.818, 3.748], [9.347, 4.619, 12.617], [0.181, 3.086, 11.928]]}}, "structure_relaxed_by_dft": {"cubic_cell_side_angstrom": 12.944, "positions_angstrom": {"H": [[0.449, 6.998, 7.62], [7.619, 6.463, 10.376], [5.135, 8.902, 0.937], [4.957, 11.268, 12.507], [10.244, 3.535, 12.342], [9.023, 6.192, 2.712], [9.443, 8.233, 3.788], [11.983, 4.824, 5.614], [8.145, 12.146, 6.821], [11.834, 4.911, 1.67], [0.373, 2.773, 2.247], [11.716, 5.589, 8.38], [2.85, 3.602, 9.019], [9.859, 11.968, 4.984], [2.21, 5.685, 1.246], [12.039, 1.277, 7.76], [1.993, 9.229, 1.77], [4.452, 4.893, 7.951], [11.719, 9.991, 8.067], [9.536, 10.114, 5.705], [9.011, 2.603, 9.865], [7.521, 0.938, 10.37], [0.497, 7.483, 11.97], [1.394, 4.393, 8.088], [4.772, 7.596, 12.152], [11.014, 7.224, 6.445], [10.488, 10.46, 1.506], [0.779, 5.679, 10.395], [2.48, 11.59, 1.997], [4.969, 3.638, 12.575], [9.058, 0.77, 8.185], [11.758, 9.675, 4.447], [8.794, 1.602, 12.452], [0.554, 12.87, 3.226], [0.188, 11.002, 1.124], [11.621, 12.296, 1.813], [10.98, 12.43, 7.497], [1.33, 9.626, 12.441], [12.306, 4.264, 11.742], [9.444, 2.705, 6.226], [12.379, 3.579, 9.442], [0.118, 8.066, 2.509], [11.275, 7.095, 1.164], [12.485, 3.922, 3.68], [12.466, 10.288, 10.011], [12.939, 7.558, 4.854], [9.581, 6.914, 8.371], [6.621, 4.493, 10.145], [5.627, 11.119, 1.738], [11.813, 7.077, 10.177], [1.783, 3.871, 2.841], [6.664, 11.002, 3.57]], "Si": [[4.688, 0.949, 1.225], [0.111, 10.154, 7.421], [2.798, 4.299, 3.837], [1.253, 3.174, 7.239], [2.233, 12.291, 5.752], [9.606, 0.349, 12.537], [2.776, 10.229, 2.538], [0.466, 1.236, 8.368], [11.911, 5.172, 3.14], [2.788, 6.651, 4.031], [5.228, 6.642, 3.337], [6.926, 12.362, 4.139], [6.417, 2.702, 6.512], [5.95, 9.191, 10.582], [6.32, 0.059, 10.51], [9.18, 10.857, 2.127], [4.958, 6.136, 12.475], [4.496, 0.98, 9.395], [7.623, 4.031, 1.11], [10.196, 1.58, 3.236], [6.546, 6.17, 1.273], [9.955, 12.587, 8.564], [11.598, 10.715, 11.155], [2.92, 12.137, 9.797], [6.471, 2.811, 4.142], [12.824, 10.493, 5.097], [12.121, 3.494, 6.289], [2.95, 8.134, 5.916], [9.563, 5.248, 3.73], [3.851, 0.94, 5.396], [9.227, 3.848, 9.073], [3.813, 3.228, 10.078], [5.34, 0.733, 7.18], [8.208, 7.791, 0.796], [1.611, 12.698, 11.692], [1.397, 8.153, 7.707], [12.937, 1.159, 10.655], [9.599, 7.261, 6.92], [5.506, 3.103, 0.915], [6.623, 10.985, 9.276], [11.434, 4.127, 8.436], [1.51, 6.654, 11.258], [1.44, 12.079, 7.949], [8.856, 10.549, 8.765], [8.414, 8.82, 2.877], [7.777, 9.43, 12.118], [8.029, 11.579, 0.219], [10.491, 7.273, 10.824], [8.741, 9.392, 6.735], [0.18, 12.797, 4.679], [10.939, 12.897, 10.661], [8.463, 3.623, 6.906], [8.864, 5.649, 10.484], [4.661, 10.67, 7.882], [5.275, 0.874, 3.512], [3.805, 9.934, 10.059], [0.47, 10.827, 12.622], [2.212, 10.131, 4.788], [5.286, 5.127, 10.335], [5.878, 12.426, 12.749], [9.662, 9.424, 10.688], [0.434, 7.026, 3.528], [2.766, 5.429, 12.825], [4.963, 4.177, 2.969], [6.716, 11.963, 6.414], [2.508, 3.234, 12.033], [5.993, 6.112, 5.566], [4.824, 4.351, 6.611], [2.479, 1.246, 0.356], [6.481, 9.604, 6.072], [11.526, 1.549, 5.14], [2.686, 7.951, 9.691], [8.387, 5.664, 5.742], [3.027, 3.096, 5.758], [11.235, 0.697, 1.324], [5.103, 7.884, 6.956], [4.984, 7.31, 9.286], [0.277, 1.923, 1.036], [10.227, 6.758, 0.16], [8.554, 3.237, 3.095], [5.013, 9.822, 2.107], [9.195, 12.496, 3.759], [6.273, 8.857, 3.794], [9.298, 4.664, 12.58], [0.206, 3.059, 11.945]]}}, "run_times": ["melt and quenches on learned NEPs in LAMMPS, and an anneal on PET-MAD-S 1.6, 6 runs (136 to 137 atoms): 5,197 to 5,344 s each on 4 vCPUs (AMD EPYC).", "r²SCAN+rVV10 relaxation in VASP, 6 runs (136 to 137 atoms): 430 to 752 s each on 16 vCPUs (AMD EPYC, Intel Xeon).", "r²SCAN response to a field in VASP, with no result, 2 runs: 49 to 116 s each on 16 vCPUs (AMD EPYC).", "r²SCAN+rVV10 elastic constants in VASP, 6 runs (136 to 137 atoms): 609 to 1,675 s each on 16 vCPUs (AMD EPYC).", "HSE06 levels in VASP, 4 runs (136 to 137 atoms): 72 to 143 s each on 16 vCPUs (AMD EPYC, Intel Xeon).", "r²SCAN optical spectrum in VASP, 4 runs (136 to 137 atoms): 355 to 662 s each on 16 vCPUs (AMD EPYC, Intel Xeon).", "r²SCAN response to a field in VASP, 2 runs (136 to 137 atoms): 759 to 1,070 s each on 16 vCPUs (AMD EPYC).", "r²SCAN+rVV10 force constants in VASP, 2 runs (136 to 137 atoms): 711 to 903 s each on 16 vCPUs (AMD EPYC)."]}